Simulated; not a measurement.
{"formula": "KMgFe(PO4)2", "space_group": "P2_1/c", "property": "altermagnetism and spin splitting", "method": {"name": "r²SCAN+U (U = 2.5 eV on Fe)", "program": "dft", "known_error": "Its classing of a given order agreed with a second analysis for all 137 antiferromagnets in our tests, so it is as sure as the calculated order and structure."}, "notes": ["These values belong to the calculated collinear order, which may well not be the real one, and another order would have others.", "The remaining notes are on the crystal's structure and ground state.", "In our tests on oxides, the gap in r²SCAN with a U missed measured ones by 0.5 eV on average, and was about as often too wide as too narrow.", "r²SCAN+U can choose the wrong magnetic order, or give one to a crystal that really has none."], "structure": {"cell": {"a": 5.177, "b": 14.526, "c": 9.21, "beta": 104.98}, "sites": [["K", "4e", 0.1717, 0.1784, 0.321], ["Mg", "4e", 0.2414, 0.0487, 0.9667], ["Fe", "4e", 0.2277, 0.6283, 0.8837], ["P", "4e", 0.2566, 0.6728, 0.5371], ["P", "4e", 0.3086, 0.007, 0.6808], ["O", "4e", 0.0597, 0.0491, 0.7243], ["O", "4e", 0.0879, 0.5869, 0.4716], ["O", "4e", 0.1143, 0.7438, 0.9452], ["O", "4e", 0.2272, 0.581, 0.0898], ["O", "4e", 0.2376, 0.6896, 0.6987], ["O", "4e", 0.4166, 0.0781, 0.5875], ["O", "4e", 0.454, 0.166, 0.9701], ["O", "4e", 0.499, 0.0118, 0.1661]], "relaxed_in": "r²SCAN+U (U = 2.5 eV on Fe)", "starting_structure": "a calculated one from the Materials Project"}, "values": {"is_altermagnet": false, "largest_spin_moment_within_a_sphere_μB": 3.94, "best_other_order_less_best_altermagnet_meV_per_magnetic_atom": -3.0}, "ground_state": {"method": "r²SCAN+U", "program": "dft", "energy_above_hull_meV_per_atom": 0, "magnetic_order": "antiferromagnetic"}, "notes_on_the_results": {"notes": ["In the calculated order, spins are opposed in all of the Fe–Fe pairs at 4.83 Å and in 1/3 at 5.17 Å. The real crystal's pattern can be another.", "It isn't an altermagnet, since an inversion takes one spin's atoms to the other's, which makes the two spins' bands the same at every k-point. Of the orders that were searched, the best altermagnet lies 3 meV per Fe higher. That compares the best order of each sort on the structure and k-points of the search's rougher runs, and so leaves out what each gains by relaxing."]}}